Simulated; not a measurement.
{"formula": "TlFeCl3", "space_group": "C2/c", "property": "relaxed structure and formation energy", "method": {"name": "r²SCAN+U+rVV10 (U = 2.5 eV on Fe)", "program": "our DFT code", "known_error": "On oxides and halides with a U in our tests, it missed measured formation enthalpies by 0.03 eV per atom and volumes by 2% on average. Its competing phases and elements may have used any of our builds. Put on one zero, their energies agreed within 0.13 meV per atom in nine of ten, but about one magnetic run in fifty ended in another state."}, "notes": ["A learned potential took the relaxation's first steps, and DFT finished it. No distortion of lower symmetry was looked for, except any that an order of spins or orbitals brings, so the crystal may be unstable against one.", "The values with spin–orbit coupling rest on a further run, with no atom moved and the spins started along c. All the others leave it out. In our tests on six compounds, our DFT code and VASP differed by 0.01 eV per atom on average in the coupling's effect on the formation energy.", "The hull is built from a list of measured and predicted phases of these elements, in the same method. Most of those were relaxed by a learned potential and then loosely by DFT, which in a few left the potential's cell as it was.", "The energies of the metals with a U, and of O₂, F₂ and Cl₂, each have a shift that is fitted to measured formation enthalpies.", "A label such as Cl1 counts that element's sites, in the structure's order.", "The formation energy is relative to hcp Tl, Fe's fitted energy and Cl₂'s fitted energy.", "Its gap is called direct or indirect in the zone of the magnetic cell, which is twice as large as the crystal's primitive cell and folds its bands.", "In our tests on five chlorides and bromides, the gap in r²SCAN with a U was up to 1.5 eV too narrow.", "r²SCAN+U+rVV10 can choose the wrong magnetic order, or give one to a crystal that really has none.", "With a U, an order of the d orbitals can distort a crystal far more than it really does."], "caution": "Some of these results are doubtful; see the notes after them.", "structure": {"cell": {"a": 6.829, "b": 12.014, "c": 5.996, "beta": 95.43}, "sites": [["Tl", "4e", 0, 0.3254, 0.25], ["Fe", "4a", 0, 0, 0], ["Cl", "4e", 0, 0.8334, 0.25], ["Cl", "8f", 0.2492, 0.4196, 0.71]], "relaxed_in": "r²SCAN+U+rVV10 (U = 2.5 eV on Fe)", "before_relaxation": {"source": "a calculated one, made by putting other elements into a structure from the Materials Project or the Crystallography Open Database and relaxing it with the learned potential PET-OMat", "space_group": "P6_3/mmc", "cell": {"a": 7.111, "c": 5.875}, "sites": [["Tl", "2c", "1/3", "2/3", 0.25], ["Fe", "2a", 0, 0, 0], ["Cl", "6h", 0.8393, 0.6786, 0.25]]}}, "values": {"formation_energy_eV_per_atom": -1.211, "energy_above_hull_meV_per_atom": 19, "band_gap_eV": 2.97, "gap_is_direct": true, "least_direct_gap_eV": 2.97, "density_g_per_cm3": 4.97, "volume_Å3_per_atom": 24.48, "magnetic_order": "antiferromagnetic", "kind_of_order_is_decided_in_this_method": true, "net_moment_μB_per_formula_unit": 0.0, "formation_energy_with_spin_orbit_eV_per_atom": -1.172, "band_gap_with_spin_orbit_eV": 2.92, "dimensions_of_bonding": 3, "is_polar": false, "nearest_neighbours_Å": {"Fe–Cl": 2.42, "Tl–Cl": 3.3}, "neighbours": {"Tl": "10 Cl at 3.30 to 3.55 Å [2 more Cl at 3.96 Å]", "Fe": "6 Cl (2 at 2.42, 2 at 2.50 and 2 at 2.52 Å) [FeCl₆ octahedron, angles 86 to 94°]", "Cl1": "2 Fe at 2.50 Å (74° apart) and 4 Tl (2 at 3.42 and 2 at 3.55 Å)", "Cl2": "2 Fe at 2.42 and 2.52 Å (75° apart) and 3 Tl (1 at 3.30, 1 at 3.40 and 1 at 3.52 Å)"}, "shortest_distances_of_other_pairs_Å": {"Fe–Fe": 3.0}, "lowest_mixture_of_other_formulas": [{"formula": "FeCl2", "space_group": "C2/m", "share_of_atoms": 0.6, "formation_energy_eV_per_atom": -1.217, "structure_is_from": "the Materials Project"}, {"formula": "TlCl", "space_group": "Pm-3m", "share_of_atoms": 0.4, "formation_energy_eV_per_atom": -1.158, "structure_is_from": "the Materials Project"}], "energy_above_that_mixture_meV_per_atom": -17}, "notes_on_the_results": {"notes": ["The crystal's relaxation began in space group P6_3/mmc with 10 atoms in the primitive cell, and didn't keep that symmetry.", "Through its 10 Cl, Tl shares faces with 2 Tl and 4 Fe, edges with 4 Tl and 2 Fe, and corners with 8 Tl and 4 Fe. Through its 6 Cl, Fe shares faces with 4 Tl and 2 Fe, edges with 2 Tl, and corners with 4 Tl.", "The crystal lies 19 meV per atom above another structure of this formula, one built by analogy with a form of TlMnCl₃, in space group Pnma. That structure has a formation energy of −1.230 eV per atom and 24.0 Å³ per atom, and is listed with 20 atoms in its primitive cell. On its own mesh of k-points, that structure's gap is 3.1 eV in r²SCAN+U+rVV10 (a full calculation may find another magnetic order, and a gap that differs by about 1 eV).", "Occupations of the d shells' natural orbitals, out of 1 for each spin, with U = 2.5 eV on Fe: Fe, majority 1.00 × 4, 0.99 and minority 0.98, 0.15, 0.09, 0.04, 0.03.", "The electrons with a U may settle in several states, and this is the lowest that a search found in this cell. The orbitals with a U have less symmetry than the starting structure, and the atoms were free to follow."]}, "run_times": {"relaxation_and_ground_state": ["Our DFT code, r²SCAN+U+rVV10 single point (10 atoms, 4×4×4 k-mesh, spin-polarised): 42 s on 4 vCPUs (Intel Xeon).", "Our DFT code, r²SCAN+U+rVV10 search for the lowest filling of the orbitals, 3 runs (spin-polarised, light settings): from 2.3 min to 3.8 min (both of those: 10 atoms, 12 k-points) on 4 vCPUs (Intel Xeon), summing to 9.7 min.", "Our DFT code, r²SCAN+U+rVV10 single point, 12 runs: from 10 s (10 atoms, 45 k-points, light settings) to 45 s (10 atoms, 4×4×4 k-mesh, spin-polarised) on 4 vCPUs (Intel Xeon), summing to 5.5 min.", "Our DFT code, r²SCAN+U+rVV10 single point, 8 runs (spin-polarised, light settings): from 11 s (10 atoms, 45 k-points) to 35 s (20 atoms, 24 k-points) on 16 vCPUs (Intel Xeon), summing to 3.0 min.", "Our DFT code, r²SCAN+U+rVV10 relaxation, 6 runs (spin-polarised): from 18 s (10 atoms, 40 k-points, 7 steps) to 2.2 min (20 atoms, 96 k-points, 4 steps) on 16 vCPUs (Intel Xeon), summing to 6.4 min.", "Our DFT code, r²SCAN+U+rVV10 single point with band energies, 3 runs (20 atoms, spin-polarised): from 26 s (18 k-points, bands at 11 k-points) to 75 s (96 k-points, bands at 68 k-points) on 16 vCPUs (Intel Xeon), summing to 2.8 min.", "Our DFT code, r²SCAN+U+rVV10+SOC single point with band energies (20 atoms, 18 k-points, bands at 11 k-points): 71 s on 16 vCPUs (Intel Xeon).", "Together these used 4.6 vCPU-hours."]}}